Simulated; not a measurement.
{"formula": "CaHfO3", "space_group": "Pnma", "property": "lattice thermal conductivity", "of": {"temperature_K": 300}, "method": {"name": "the phonons' Boltzmann equation with three-phonon, four-phonon and isotope scattering, and wave-like tunnelling between branches, on forces from r²SCAN", "program": "The DFT code, phono3py 4.13 and FourPhonon 1.3, with our own scripts for the force constants", "known_error": "In our test of r²SCAN near 300 K on 44 crystals that are bonded in three dimensions, it lay typically 13% above single crystals' measured values and 50% above polycrystals', and one in ten was off by a factor of 2."}, "notes": ["The crystal is taken as perfectly ordered, and any mixing of its elements on one kind of site, as in a solid solution, would usually lower the conductivity, and greatly if their masses differ widely.", "The conductivity is a mean over directions, for the perfect lattice as it is at 0 K, whether or not that survives to this temperature.", "The force constants were fitted to the forces in 70 randomly displaced supercells, with Born charges found by perturbation theory with r²SCAN.", "The strongest bonds set the cubic forces' share, which says little of a loosely held atom.", "The carriers' medians are weighted by the heat that each mode carries, and that of the free path needn't be the product of the other two. These medians follow whichever modes still carry the heat, so more scattering can raise them.", "Branches are counted from the lowest at each wavevector.", "The phonons' mesh has 315 wavevectors, and a listed mode's share of the heat is that of all its equivalent wavevectors together. The modes nearest Γ also stand for the longer waves that the mesh misses, so their shares, and those of the lowest frequencies, depend on the mesh.", "Tunnelling between branches is in the conductivity, and is left out of the shares of the heat and of the medians.", "The grains' walls are taken to scatter every phonon. The values by axis within one grain have the bulk crystal's tunnelling.", "An element's sites are numbered in the order in which the structure lists them.", "Wavevectors q are in the reciprocal axes of the conventional cell.", "The values leave out spin–orbit coupling.", "The remaining notes are on the crystal's structure and ground state.", "The gap in r²SCAN is typically 20 to 30% too narrow, by our tests."], "structure": {"cell": {"a": 5.734, "b": 7.969, "c": 5.555}, "sites": [["Ca", "4c", 0.0503, 0.25, 0.4869], ["Hf", "4a", 0, 0, 0], ["O", "4c", 0.4616, 0.25, 0.604], ["O", "8d", 0.2013, 0.555, 0.6987]], "relaxed_in": "r²SCAN", "starting_structure": "a calculated one from the Materials Project"}, "values": {"conductivity_W_per_m_K": 4.9, "conductivity_by_axis_W_per_m_K": {"a": 4.4, "b": 5.0, "c": 5.2}, "isotopically_pure_conductivity_W_per_m_K": 4.9, "conductivity_in_100_nm_grains_W_per_m_K": 3.5, "conductivity_by_axis_within_one_100_nm_grain_W_per_m_K": {"a": 3.3, "b": 3.7, "c": 3.5}, "frequency_below_which_heat_is_carried_in_100_nm_grains_cm-1": {"50%": 82, "90%": 326}, "percent_of_heat_by_the_lowest_three_branches_in_100_nm_grains": 55, "lattice_thermal_diffusivity_mm2_per_s": 1.9, "isochoric_heat_capacity_MJ_per_m3_K": 2.62, "heat_carriers": {"median_free_path_nm": 30, "median_speed_km_per_s": 3.1, "median_lifetime_ps": 9.4, "percent_of_heat_capacity_that_carries_half_the_heat": 0.63}, "frequency_below_which_heat_is_carried_cm-1": {"50%": 66, "90%": 270}, "percent_of_heat_by_frequency_cm-1": {"0 to 50": 31, "50 to 100": 41, "100 to 150": 10, "150 to 200": 4, "200 to 250": 3, "250 to 300": 3, "300 to 350": 2, "350 to 400": 2, "over 400": 4}, "percent_of_heat_by_branch": {"1": 27, "2": 20, "3": 21, "4": 4, "5": 1, "6": 1, "7 to 60": 26}, "modes_that_carry_the_most_heat": [{"branch": 1, "at": "q = (0, 0, 1/9)", "equivalent_wavevectors": 2, "frequency_cm-1": 23, "speed_km_per_s": 3.4, "lifetime_ps": 110, "percent_of_heat": 4.6}, {"branch": 3, "at": "q = (0, 0, 1/9)", "equivalent_wavevectors": 2, "frequency_cm-1": 42, "speed_km_per_s": 6.1, "lifetime_ps": 32, "percent_of_heat": 4.2}, {"branch": 3, "at": "q = (1/7, 0, 0)", "equivalent_wavevectors": 2, "frequency_cm-1": 55, "speed_km_per_s": 6.3, "lifetime_ps": 18, "percent_of_heat": 3.3}, {"branch": 1, "at": "q = (0, 1/5, 0)", "equivalent_wavevectors": 2, "frequency_cm-1": 30, "speed_km_per_s": 3.4, "lifetime_ps": 55, "percent_of_heat": 3.0}, {"branch": 3, "at": "q = (0, 1/5, 0)", "equivalent_wavevectors": 2, "frequency_cm-1": 55, "speed_km_per_s": 6.3, "lifetime_ps": 15, "percent_of_heat": 2.9}, {"branch": 3, "at": "q = (1/7, 0, 1/9)", "equivalent_wavevectors": 4, "frequency_cm-1": 71, "speed_km_per_s": 6.1, "lifetime_ps": 10.0, "percent_of_heat": 2.8}, {"branch": 3, "at": "q = (1/7, 1/5, 0)", "equivalent_wavevectors": 4, "frequency_cm-1": 75, "speed_km_per_s": 5.5, "lifetime_ps": 9.7, "percent_of_heat": 2.3}, {"branch": 1, "at": "q = (1/7, 1/5, 1/9)", "equivalent_wavevectors": 8, "frequency_cm-1": 46, "speed_km_per_s": 3.1, "lifetime_ps": 17, "percent_of_heat": 2.2}], "heat_capacity_weighted_anharmonic_linewidth_percent_of_frequency": 2.3, "cubic_forces_at_classical_thermal_displacements_percent_of_harmonic": 14, "four_phonon_percent_of_heat_carrying_phonons_scattering": 11, "tunnelling_percent_of_conductivity": 10}, "ground_state": {"method": "r²SCAN", "program": "dft", "energy_above_hull_meV_per_atom": 0, "magnetic_order": "none"}, "notes_on_the_results": {"notes": ["The conductivity would be 12% higher without four-phonon scattering, and unchanged in the relaxation-time approximation.", "Our own correction for the longest sound waves, which phono3py's mesh samples poorly, gives 15% of the conductivity.", "Tunnelling isn't calculated again for the mean values without four-phonon scattering, with one isotope of each element and in grains, but is held at 0.50 W/(m K).", "By the fitted force constants, the lowest optical mode at Γ is 86 cm⁻¹, moving the atoms mostly along c, with 78% of its kinetic energy on Hf and 17% on O (17% on O2); and the lowest mode of the waves that double the cell, at q = (0, 1/2, 0), is 66 cm⁻¹, moving the atoms mostly along c, with 74% of its kinetic energy on Hf, 16% on O (13% on O2) and 10% on Ca.", "A separate calculation of its harmonic spectrum, by frozen waves, found no imaginary mode at its own wavevectors."]}, "run_times": {"this_property": ["Drawing of randomly displaced supercells: 2 s on 4 vCPUs (AMD EPYC).", "r²SCAN single point, 32 runs: from 17 s (60 atoms, 6 k-points) to 85 s (100 atoms, 4 k-points) on 4 vCPUs, summing to 24 min.", "r²SCAN single point, 42 runs: from 8 s (60 atoms, 6 k-points) to 55 s (100 atoms, 2×2×2 k-mesh) on 16 vCPUs, summing to 11 min.", "r²SCAN DFPT permittivity and Born charges with their ground state (20 atoms, 36 k-points, further k-points of its own for the field's response): 1.7 min on 4 vCPUs (Intel Xeon 6975P-C).", "phono3py and FourPhonon, phonon Boltzmann transport with three-phonon scattering and randomly sampled four-phonon processes, after a fit of force constants to given forces (20 atoms, 315 three-phonon q-points): 4.8 min on 16 vCPUs (AMD EPYC).", "Together these used 6.0 vCPU-hours."]}}